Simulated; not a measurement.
{"formula": "Ti2AuGa2", "space_group": "P4/mbm", "property": "electric field gradients and quadrupole couplings", "method": {"name": "r²SCAN", "program": "dft", "known_error": "These runs use's own PAW data, which differ from the ground state's."}, "notes": ["The gradients are for atoms at rest. Vzz is the tensor's principal value of largest size. A coupling is the size of eQVzz/h, for the isotope's tabulated quadrupole moment Q (Stone, IAEA, INDC(NDS)-0833, 2021).", "Spin–orbit coupling is left out, which can move the gradients at and beside Au. In our tests it moved some heavy elements' by next to nothing, and Bi's in Bi₂Se₃ by over half."], "caution": "Some of these results are doubtful; see the notes after them.", "values": {"sites": {"Ti": {"Vzz_1e21_V_per_m2": -3.55, "asymmetry": 0.21, "isotope": "49Ti", "quadrupole_coupling_size_MHz": 21.2, "highest_NQR_line_MHz": 4.53}, "Au": {"Vzz_1e21_V_per_m2": -1.67, "asymmetry": 0.0, "Vzz_axis": "along c", "isotope": "197Au", "quadrupole_coupling_size_MHz": 22.1, "highest_NQR_line_MHz": 11.0}, "Ga": {"Vzz_1e21_V_per_m2": -5.14, "asymmetry": 0.06, "isotope": "69Ga", "quadrupole_coupling_size_MHz": 21.2, "highest_NQR_line_MHz": 10.6}}}, "structure": {"cell": {"a": 6.452, "c": 3.912}, "sites": [["Ti", "4g", 0.1627, 0.6627, 0], ["Au", "2b", 0, 0, 0.5], ["Ga", "4h", 0.3653, 0.8653, 0.5]], "relaxed_in": "r²SCAN", "starting_structure": "a calculated one from the Alexandria database"}, "ground_state": {"method": "r²SCAN", "program": "dft", "energy_above_hull_meV_per_atom": 31, "magnetic_order": "none"}, "notes_on_the_results": {"notes": ["By Löwdin's projections in the DFT code, Au's d orbitals hold 9.50 electrons, and dxy + dx²−y² − (dxz + dyz)/2 − dz² is −0.13, with z along the axis of Vzz. These counts move charge from anions to cations, so they compare only between sites with like neighbours, and to about 0.03 electron. A positive imbalance makes Vzz more positive, but uneven p orbitals, which aren't counted, often outweigh it.", "The gradient at Au is less sure than the known error says. Those of linear gold(I) were 11 to 38% too small, and those of square-planar gold(III) up to 1.9 mm/s off, most of all where the measured one is near zero.", "At Ti and Ga, a coarser mesh of k-points may change the gradient by up to a quarter, or by 0.04 × 10²¹ V/m² where it is small."]}, "run_times": {"this_property": ["r²SCAN single point with electric field gradients (10 atoms, 2,430 k-points): 2.2 min on 4 vCPUs (Intel Xeon).", "r²SCAN single point with electric field gradients on a coarser k-mesh as a check (10 atoms, 1,078 k-points): 46 s on 4 vCPUs (Intel Xeon).", "r²SCAN single point (10 atoms, 512 k-points): 28 s on 4 vCPUs (AMD EPYC).", "Together these used 14 vCPU-minutes."]}}